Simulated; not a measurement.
{"film": "amorphous In–Zn oxide (In:Zn = 5:1)", "defect": "one added H", "method": "Plane-wave PAW DFT in VASP 6.6.1, with the potentials In_d, Ga_d_GW, Zn, O and H, at 450 eV, in a periodic amorphous cell of about 72 metal atoms, made self-consistent at the one k-point (¼, ¼, ¼). Each run begins with a rough one in PBEsol, which in a charged cell gives a BRMIX warning, as it starts from neutral atoms. Every run is a single point at a structure that r²SCAN relaxed in our DFT code, in a cell that a learned potential had quenched. A defect's structure is a minimum from a search about one site. It needn't be the lowest there, nor its charge the stable one. The cell has one defect for about 100 O, and a uniform background cancels any charge. Its O are matched to the perfect film's by the least movement, which also names any vacant site, and a distance from the defect is from the nearest of that site and its H. r²SCAN and LAK are meta-GGAs, and HSE06 is a screened hybrid. A shift is a core electron's binding energy, as XPS sees it, less its element's mean in the perfect cell. An initial-state shift has no hole, and is that of the depth of r²SCAN's 1s level, for the metals too. A shift with the hole comes from the cost in total energy of taking an electron from one atom's O 1s, In 3d, Ga 2p or Zn 2p shell and out of the cell, while the valence electrons relax, without spin, and the atoms and the other core electrons are held. That cost less the 1s level's depth is set against its mean over eight O, or two atoms of that metal, drawn at random from the perfect cell, and the difference is added to the initial-state shift. A defect's cell is aligned with the perfect one on the levels of the half of the atoms that lie furthest from the defect. The atoms described are any hydroxyl's O, the nearest metal to any H on metal and, where electrons are trapped, the nearby metal or pair of metals whose spheres gain most s electrons in r²SCAN. Beside an H, those must also match the metals that hold the electrons in our DFT code. If that leaves no O or no metal, the most changed one is added, which is that within 4 Å whose 1s level the defect moves most, up or down. In, Ga and Zn count as bonded to O within 2.65, 2.35 and 2.5 Å, and to H within 2.45, 2.2 and 2.25, and H to O within 1.3.", "film's_making": "The film is modelled by 7 cubic, periodic and stoichiometric cells of 174 atoms, with no surface and no hydrogen of their own. A learned potential cooled each from a melt, at 30 K/ps from 1,900 to 700 K, at no pressure. Most compositions were cooled more slowly, but those like this one then tend to crystallise. 1 more of this film's cells was dropped for beginning to crystallise. r²SCAN relaxed the cells to zero pressure, though a cube keeps a shear stress of about 1 GPa, and aged them: it put a vacancy (neutral, and +2) or a proton at each O, or a hydride beside each metal atom, relaxed, undid that and relaxed again, and kept any form that was over 0.04 eV lower with no O–O or metal–metal bond. A wider search can still find lower ones. A sputtered or ALD film isn't made so, and its structure may differ.", "known_errors": "An initial-state shift can have the wrong sign beside a defect: in our first 450 or so defects, r²SCAN's hole added 0.4 to 1.0 eV at a hydroxyl, and took 0.3 to 1.0 eV from a metal with trapped electrons, 0.2 ± 0.1 from a hydride's metal and 0.1 ± 0.2 from an O beside a vacancy. Beside a charged defect that was alone, with no free carriers, the shifts would be roughly 0.2 eV higher for each positive charge and lower for each negative one, which can be 100% of them, and that isn't added. The few drawn atoms leave the zero of the shifts with a hole unsure by about 0.04 eV, or 8% of a shift of 0.5 eV. In five defects' cells, a cutoff of 600 eV or four k-points moved r²SCAN's shifts by at most 0.01 eV, or 2% of their mean size. Between gases, such shifts were within about 5% of those of PySCF with all electrons, though each metal had only two or three gases. No larger cell was tried, and no second code has repeated a film.", "lab_check": "Against hydroxyls' measured O 1s shifts in eight crystalline hydroxides and oxyhydroxides, r²SCAN's were 14% (0.16 eV) off on average, mostly too small, which passes our bar of 25%. LAK's and HSE06's were 12% off. In amorphous InGaZnO₄, ZnGa₂O₄ and ZnAl₂O₄, seven separations of O 1s from a metal's line, less the same in that metal's own oxide, were 92% (0.23 eV) off in r²SCAN, which misses that bar, though the sources themselves scatter by 0.1 to 0.3 eV. The shifts of metal–metal bonds in GaSe and InSe had the right sign and were 33% too small, but are too few for a test. No shift at a vacancy or a hydride was checked.", "series": "XPS shifts: added H atoms in amorphous In–Zn oxide (In:Zn = 5:1)", "cell": {"name": "cell 2, site 84", "atoms_with_no_defect": "In60 Zn12 O102", "side_Å": 13.31, "film's_density_g/cm³": 6.63}, "charge": "−1", "hydrogen_is": "a hydroxyl", "atoms_within_4_Å_of_the_defect_or_described_below,_by_their_numbers_in_this_cell,_xyz_in_Å": "H 174: 0.00 0.00 0.00; O 114: -0.02 0.02 -1.05; O 126: 0.08 0.12 1.34; In 14: 1.74 1.08 -1.72; In 53: -1.34 1.66 1.82; In 3: 0.37 -1.84 -2.13; In 31: -1.54 1.17 -2.08; In 51: 1.81 1.07 1.97; In 28: -0.37 -1.38 2.68; O 154: -2.03 2.26 -0.19; O 156: 2.42 -0.93 -1.63; O 115: 0.51 2.80 1.59; O 84: 0.25 2.62 -1.94; O 87: 2.54 2.10 -0.11; O 122: -2.93 -0.31 -1.53; O 78: -2.22 -1.95 1.90; O 94: -0.36 -0.33 -3.53; In 41: -3.38 -1.07 0.34; O 165: -3.26 0.69 1.60; O 95: 3.50 -0.12 1.35; O 121: 0.58 -3.13 2.09; In 1: 1.49 -3.54 0.17; O 108: -1.54 0.28 3.57; In 36: 1.26 3.78 -0.18", "about_this_form": ["Its H is bonded as at charge +1, and metals nearby trap the two further electrons. Except in Ga-rich films with no In, such forms nearly always lie over their site's form at +1 in HSE06, even with the Fermi level at the conduction edge.", "The film doesn't go back once this defect is undone, so its changes include a lasting rearrangement."], "atoms": [{"line": "O 1s of atom 114", "is": "a hydroxyl's O", "neighbours_(and_how_many_O_each_metal_has)": "In at 2.17 Å (6 O), In at 2.17 Å (5 O), In at 2.18 Å (5 O); H at 1.048 Å", "from_the_defect_Å": 1.05, "in_the_perfect_film": "In at 2.03 Å (6 O), In at 2.07 Å (6 O), In at 2.07 Å (5 O)", "moved_from_there_Å": 2.91, "initial-state_shift_in_r²SCAN_eV": 0.29, "of_which_the_change_from_the_perfect_film_eV": 0.3, "shift_with_the_hole_eV": {"r²SCAN": 0.78, "LAK": 0.85, "HSE06": 0.78}}, {"line": "In 3d of atom 1", "is": "a metal with a share of the trapped electrons", "neighbours": "O at 2.14, 2.16, 2.20 and 2.34 Å; nearest metal In at 3.08 Å", "from_the_defect_Å": 3.84, "in_the_perfect_film": "O at 2.07, 2.08, 2.13, 2.16 and 2.26 Å; nearest metal In at 3.21 Å", "moved_from_there_Å": 0.43, "s_electrons_gained_in_r²SCAN": 0.11, "initial-state_shift_in_r²SCAN_eV": 0.48, "of_which_the_change_from_the_perfect_film_eV": 0.28, "shift_with_the_hole_eV": {"r²SCAN": -0.17, "LAK": -0.2, "HSE06": -0.21}}, {"line": "In 3d of atom 3", "is": "a metal with a share of the trapped electrons", "neighbours": "O at 2.16, 2.18, 2.18, 2.27 and 2.30 Å; nearest metal In at 3.08 Å", "from_the_defect_Å": 2.84, "in_the_perfect_film": "O at 2.03, 2.06, 2.21, 2.27, 2.33 and 2.46 Å; nearest metal In at 3.06 Å", "moved_from_there_Å": 0.46, "s_electrons_gained_in_r²SCAN": 0.05, "initial-state_shift_in_r²SCAN_eV": 0.44, "of_which_the_change_from_the_perfect_film_eV": 0.37, "shift_with_the_hole_eV": {"r²SCAN": -0.08, "LAK": -0.11, "HSE06": -0.12}}], "other_atoms_within_4_Å": {"columns": "the atom (and its neighbours), its distance from the defect in Å, its initial-state shift in r²SCAN, and the change in that from the perfect film, in eV", "rows": ["O 126 (In3) 1.34 0.08 0.31", "In 14 (5 O) 2.68 0.35 -0.05", "In 53 (6 O) 2.81 -0.14 0.11", "In 31 (6 O, was 5 O) 2.84 0.00 0.01", "In 51 (6 O) 2.88 0.06 0.15", "In 28 (6 O) 3.04 -0.60 -0.18", "O 154 (In4) 3.04 0.22 -0.15", "O 156 (In4) 3.06 0.39 0.14", "O 115 (In3Zn) 3.26 -0.47 0.01", "O 84 (In4) 3.27 0.36 -0.04", "O 87 (In4) 3.30 0.62 0.12", "O 122 (In3) 3.32 -0.33 0.22", "O 78 (In3Zn) 3.51 -0.30 -0.27", "O 94 (In3Zn, was In4) 3.56 -0.05 -0.28", "In 41 (6 O) 3.56 -0.09 0.07", "O 165 (In4) 3.70 -0.11 -0.02", "O 95 (In3Zn) 3.75 0.07 -0.04", "O 121 (In4) 3.81 -0.10 -0.15", "O 108 (In4) 3.89 -0.13 -0.01", "In 36 (6 O) 3.99 0.13 0.21"]}, "initial-state_shifts_in_r²SCAN_of_the_cell's_101_O_other_than_a_hydroxyl's": {"mean_change_from_the_perfect_film_of_the_13_within_4_Å_eV": -0.01, "greatest_eV": {"here": 0.7, "at_the_same_sites_in_the_perfect_film": 0.62}, "number_over_+0.8_eV": {"here": 0, "at_the_same_sites_in_the_perfect_film": 0}}, "rough_addition_to_the_shifts_beside_the_defect_if_it_were_alone,_with_no_background_or_free_carriers,_as_a_point_charge_in_the_film's_calculated_static_permittivity_eV": -0.17, "mean_seconds_for_one_hole_on_16_vCPUs,_with_the_last_two_starting_from_r²SCAN's_orbitals": {"the start in PBEsol": 246, "r²SCAN": 421, "LAK": 668, "HSE06": 2544}, "run_times": ["r²SCAN ground state, with core levels and field gradients, in VASP, 2 runs (174 to 175 atoms): 618 to 627 s each on 16 vCPUs (AMD EPYC, Intel Xeon).", "single points with a core hole in r²SCAN, then LAK, then HSE06, in VASP, 3 runs (175 atoms): 2,050 to 5,114 s each on 16 vCPUs (AMD EPYC, Intel Xeon).", "LAK ground state, with core levels and field gradients, in VASP (175 atoms): 830 s on 16 vCPUs (AMD EPYC).", "HSE06 ground state, with core levels and field gradients, in VASP (175 atoms): 3,219 s on 16 vCPUs (AMD EPYC)."]}